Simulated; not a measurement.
{"material": "amorphous Hf₅₁Zr₂₃Nb₁₈Si₈ oxide", "family": "amorphous high-κ oxides", "design": {"base": "Hf", "second": "Nb", "second_percent": 18, "third": "Si", "third_percent": 8, "fourth": "Zr", "fourth_percent": 23, "nitrogen": 0}, "nominal_atomic_percent": {"Hf": 16.5, "Nb": 5.83, "O": 67.64, "Si": 2.59, "Zr": 7.44}, "method": "The learned potential PET-MAD-S 1.6 cooled 6 melts of about 101 atoms (starting temperature 4100 to 4400 K) at 90 to 97 K/ps, with its pressure corrected to DFT's, to 45% of their starting temperature, and then to 300 K in a few ps. r²SCAN+rVV10 then relaxed each glass's atoms and volume at 0 K. Springs kept the hot anions from pairing. So fast a quench leaves more disorder than a real glass has, and the composition may really crystallise or unmix. VASP then calculated the cells in r²SCAN+rVV10 at one k-point, without spin. A cell counts as relaxed if no force is over 0.15 eV/Å. A learned potential proposes how the ions follow a strain or a field, and directions in which it slides are pinned. That can leave one cell's modulus a fifth too high. The moduli are Voigt's averages, an upper bound. Neighbours are counted within 1.32 times the cation's usual distance to its three nearest anions, and their means are over the cations. The mean bond length averages each kind of bond's median. The formation energy is from the elements' crystals and molecules, whose runs had their own cutoff and k-meshes, with no correction. The electrons' responses are plain r²SCAN's. The spectrum is of independent electrons on a finer mesh, with the empty bands raised by HSE06's shift. Tauc's line is fitted where α is 30,000 to 200,000 per cm, and no gap is given where it ends well below the cells' lowest transitions. The index is at 633 nm, from ε∞ in a finite field, with that spectrum's dispersion.", "check_against_measurements": {"summary": "Against measurements on dense films and bulk glasses of oxides and oxynitrides, this method's mean error, and its root-mean-square error in a change, were: density 1% low and 5% (45 cases); Young's modulus 18% low and 21% (29 cases); index 1% high and 3% (34 cases); dielectric constant κ 3% low and 37% (76 cases); Tauc gap 13% low and 23% (31 cases, and 1 with no value). Over amorphous materials of all sorts, they were 1% high and 2% for 50 bond lengths, and 1% high and 13% for 53 coordination numbers. No formation energy or thermal conductivity was compared.", "properties": {"density": {"bar": "met", "least_change_taken_as_resolved": "12%"}, "Young's modulus": {"bar": "missed, with an error in a change of 21% (23% among films), against a bar of 11% and 64% for predicting no change", "least_change_taken_as_resolved": "26%"}, "refractive index": {"bar": "missed, with an error in a change of 4.1% among films, against a bar of 3.5% and 19% for predicting no change", "least_change_taken_as_resolved": "7%"}, "dielectric constant κ": {"bar": "missed, with an error in a change of 37% (45% among films), against a bar of 15% and 90% for predicting no change", "least_change_taken_as_resolved": "57%"}, "Tauc gap": {"bar": "missed, with an error in a change of 23%, against a bar of 9% and 39% for predicting no change", "least_change_taken_as_resolved": "26%"}, "mean bond length": {"bar": "missed, with an error in a change of 2.7% among films, against a bar of 2% and 22% for predicting no change", "least_change_taken_as_resolved": "4%"}, "mean coordination number": {"bar": "missed, with an error in a change of 13% (15% among films), against a bar of 10% and 69% for predicting no change", "least_change_taken_as_resolved": "17%"}}}, "density_g_per_cm3": {"mean": 7.002, "standard_error": 0.075, "cells": 6}, "youngs_modulus_gpa": {"mean": 123.072, "standard_error": 3.222, "cells": 6}, "refractive_index": {"mean": 2.101, "standard_error": 0.02, "cells": 4}, "static_dielectric_constant": {"mean": 19.014, "standard_error": 1.095, "cells": 4}, "tauc_gap_ev": {"mean": 4.552, "standard_error": 0.081, "cells": 4}, "mean_coordination": {"mean": 6.214, "standard_error": 0.047, "cells": 6}, "mean_bond_length_angstrom": {"mean": 2.07, "standard_error": 0.006, "cells": 6}, "formation_energy_ev_per_atom": {"mean": -3.46, "standard_error": 0.008, "cells": 6}, "reuss_lower_bound_on_youngs_modulus_gpa": 107.485, "neighbours": {"Hf": {"O": {"number": 6.58, "median_distance_angstrom": 2.113}}, "Nb": {"O": {"number": 5.778, "median_distance_angstrom": 1.978}}, "O": {"Hf": {"number": 1.605, "median_distance_angstrom": 2.113}, "Nb": {"number": 0.507, "median_distance_angstrom": 1.978}, "Si": {"number": 0.149, "median_distance_angstrom": 1.638}, "Zr": {"number": 0.71, "median_distance_angstrom": 2.13}}, "Si": {"O": {"number": 4.067, "median_distance_angstrom": 1.638}}, "Zr": {"O": {"number": 6.467, "median_distance_angstrom": 2.13}}}, "spectrum": {"note": "Near and below the gap it includes the defect states that so fast a quench leaves.", "photon_energy_ev": [3.6, 4.1, 4.6, 5.1, 5.6, 6.1, 6.6, 7.1, 7.6], "epsilon_2": [0.0, 0.003, 0.041, 0.362, 1.156, 2.154, 3.218, 4.041, 4.717]}, "notes_on_the_results": {"remarks": ["HSE06's highest filled and lowest empty levels at Γ, which may be a defect's, lie 4.76, 4.18, 4.36, 4.68 eV apart in the cells. It puts the six levels on each side of the gap 1.11 eV further apart, on average, than r²SCAN does.", "Tauc's line is fitted to the cells' mean r²SCAN spectrum of independent electrons, raised by that much, where α is 30,000 to 200,000 cm⁻¹. α first reaches 10,000 cm⁻¹ at 4.80 eV and 100,000 cm⁻¹ at 5.50 eV.", "The cells' own indices are 2.095, 2.156, 2.066, 2.088, and those cells' mean density is 6.998 g/cm³."]}, "run_times": ["melt and quench on the learned potential PET-MAD-S 1.6 (with VASP's single points, to correct its pressure), 6 runs (99 to 102 atoms): 6,951 to 10,820 s each on 4 vCPUs (AMD EPYC).", "r²SCAN+rVV10 relaxation in VASP, 6 runs (99 to 102 atoms): 427 to 1,256 s each on 16 vCPUs (AMD EPYC, Intel Xeon).", "r²SCAN response to a field in VASP, 4 runs (99 to 102 atoms): 1,614 to 2,801 s each on 16 vCPUs (AMD EPYC, Intel Xeon).", "r²SCAN+rVV10 force constants in VASP, 4 runs (99 to 102 atoms): 493 to 923 s each on 16 vCPUs (AMD EPYC, Intel Xeon).", "r²SCAN+rVV10 elastic constants in VASP, 6 runs (99 to 102 atoms): 948 to 1,293 s each on 16 vCPUs (AMD EPYC, Intel Xeon).", "HSE06 levels in VASP, 4 runs (99 to 102 atoms): 252 to 316 s each on 16 vCPUs (AMD EPYC).", "r²SCAN optical spectrum in VASP, 4 runs (99 to 102 atoms): 805 to 1,136 s each on 16 vCPUs (AMD EPYC, Intel Xeon)."]}